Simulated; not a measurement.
{"material": "amorphous Zr₀.₇La₀.₃O₁.₈₅ on Si", "family": "amorphous insulators on silicon, germanium and other cubic channels", "design": {"channel": "Si", "host": "Zr", "guest": "La", "share": 0.3, "nitrogen": 0}, "what": "one periodic stack of amorphous Zr₀.₇La₀.₃O₁.₈₅ and Si(001), with two interfaces", "formula": "La12Zr28O90Si88", "method": "A stack is periodic, with two abrupt interfaces on Si(001), and has no native oxide, interlayer, hydrogen or fixed charge. The insulator has just enough extra anions to take the electrons of the faces' cut bonds. The insulator was melted and quenched between the faces by the learned potential PET-MAD, with every mass set to 25 u, under restraints that keep the channel whole, its back bonds free of anions, the anions apart and the film unpolarised. Then r²SCAN relaxed it for up to about eight steps at one k-point, with the channel's inner planes held, and lined up the two sides by the potentials at their atoms. The insulator's edges are medians over 6 cells of the glass alone, which PET-MAD quenched and r²SCAN relaxed. They are from PBE0 with 1/ε∞ of exact exchange, in one snapshot of PET-MAD's zero-point and 300 K vibrations. The channel's edges are HSE06's at r²SCAN's lattice, with the valence edge raised as spin–orbit coupling raises r²SCAN's. The code is our DFT code, but for the channel's lattice and spin–orbit shift and the glass's ε∞, which are VASP's.", "check_against_measurements": {"summary": "This method failed its check, against internal photoemission from one group on 12 channels and photoemission from seven groups on silicon. Between channels, a change in the insulator's conduction edge over the channel's valence edge was 0.68 eV off (root mean square), where 0.5 was allowed and predicting no change gives 0.70. A change of insulator was 0.69 eV off for electrons, against 0.64, and 0.87 for holes, against 0.92. Without silica, both were about twice as far off as predicting no change. Against internal photoemission, the conduction edges of insulators other than silica lay 0.5 eV too low on silicon, on average, and 0.5 eV too high on germanium. Barriers for holes were 0.7 eV too high on average, and Al₂O₃'s and HfO₂'s on silicon 0.9 to 2.3 eV too high. Nine of the alloy channels weren't compared, SiGe among them. The channel's gap, which the barrier for electrons subtracts, is unchecked, as are the density, the permittivity and the bonds.", "properties": {}}, "caveats": ["The potential feels no long-range field, and it sets where the ions near the interface end up, and so the interface's dipole. Melting eight pairs again in r²SCAN moved their mean barriers by up to 0.7 eV, and the standard errors leave that out.", "A stack has a gap if r²SCAN gives it over 0.3 eV at its one k-point. The others are averaged in, and the mean is unsound if they are the majority.", "By our own rule, a cell is partly crystallised if its cations' strongest Bragg peak is over half a perfect crystal's. Glassy ones have 0.15 to 0.4 of it, and some lie between.", "The hybrid's gaps of these glasses can miss those of real films by about 2 eV either way. Silica's is 9.9 eV against a measured 8.9 (Afanas'ev and Stesmans, 2000)."], "why_null": "On silicon, melts by this potential put the conduction edges of Al₂O₃, AlN and ZrO₂ 0.9 to 1.7 eV below those from internal photoemission, so such melts' barriers are left null where the cations are mostly Al or mostly Zr.", "against_photoemission": "This very pair wasn't compared. In the check's ZrO₂ on Si, the insulator's conduction edge over the channel's valence edge is 0.57 eV below the median of 3 series of measurements (whose values span 1.0 eV), and the barrier for holes is 0.30 eV above the median of 3 series of measurements (whose values span 0.6 eV). This design may miss by another amount.", "this_stack": {"electron_barrier_ev": null, "hole_barrier_ev": null, "r2scan_gap_at_one_k_point_ev": 1.121}, "mean_of_all_stacks": {"electron_barrier_ev": null, "hole_barrier_ev": null, "percent_with_a_gap": 80.0}, "partly_crystallised": false, "strongest_bragg_peak_of_the_cations": 0.34, "mean_atom_of_the_channel_faces": {"bonds_to_insulator_anions": 2.062, "bonds_to_insulator_cations": 0.0, "bonds_along_the_face": 0.0, "share_with_under_four_bonds": 0.0}, "largest_force_left_ev_angstrom": 0.131, "quench_ps": 13.8, "structure_from_learned_potential": {"lattice_angstrom": [[10.88, 0.0, 0.0], [0.0, 10.88, 0.0], [0.0, 0.0, 31.662]], "sites_fractional": [["Si", 0.0259, 0.024, 0.432], ["Si", 0.2297, 0.2375, 0.4343], ["Si", 0.0299, 0.5267, 0.4312], ["Si", 0.2343, 0.7372, 0.4354], ["Si", 0.5197, 0.0282, 0.4288], ["Si", 0.7328, 0.2263, 0.4347], ["Si", 0.5262, 0.5257, 0.4294], ["Si", 0.7246, 0.7354, 0.4247], ["Si", 0.1305, 0.3807, 0.3885], ["Si", 0.3759, 0.1367, 0.3886], ["Si", 0.1295, 0.8773, 0.3898], ["Si", 0.3762, 0.6306, 0.3894], ["Si", 0.632, 0.3754, 0.3896], ["Si", 0.8763, 0.125, 0.3897], ["Si", 0.6181, 0.8796, 0.3847], ["Si", 0.8792, 0.6268, 0.3879], ["Si", 0.0001, 0.2535, 0.3457], ["Si", 0.2543, 0.0025, 0.3456], ["Si", 0.0026, 0.7543, 0.345], ["Si", 0.2547, 0.5027, 0.3448], ["Si", 0.5025, 0.2563, 0.3447], ["Si", 0.7531, 0.0012, 0.3443], ["Si", 0.4956, 0.752, 0.3433], ["Si", 0.755, 0.499, 0.3448], ["Si", 0.125, 0.125, 0.3007], ["Si", 0.375, 0.375, 0.3007], ["Si", 0.125, 0.625, 0.3007], ["Si", 0.375, 0.875, 0.3007], ["Si", 0.625, 0.125, 0.3007], ["Si", 0.875, 0.375, 0.3007], ["Si", 0.625, 0.625, 0.3007], ["Si", 0.875, 0.875, 0.3007], ["Si", 0.0, 0.0, 0.2577], ["Si", 0.25, 0.25, 0.2577], ["Si", 0.0, 0.5, 0.2577], ["Si", 0.25, 0.75, 0.2577], ["Si", 0.5, 0.0, 0.2577], ["Si", 0.75, 0.25, 0.2577], ["Si", 0.5, 0.5, 0.2577], ["Si", 0.75, 0.75, 0.2577], ["Si", 0.125, 0.375, 0.2148], ["Si", 0.375, 0.125, 0.2148], ["Si", 0.125, 0.875, 0.2148], ["Si", 0.375, 0.625, 0.2148], ["Si", 0.625, 0.375, 0.2148], ["Si", 0.875, 0.125, 0.2148], ["Si", 0.625, 0.875, 0.2148], ["Si", 0.875, 0.625, 0.2148], ["Si", 0.0, 0.25, 0.1718], ["Si", 0.25, 0.0, 0.1718], ["Si", 0.0, 0.75, 0.1718], ["Si", 0.25, 0.5, 0.1718], ["Si", 0.5, 0.25, 0.1718], ["Si", 0.75, 0.0, 0.1718], ["Si", 0.5, 0.75, 0.1718], ["Si", 0.75, 0.5, 0.1718], ["Si", 0.125, 0.125, 0.1289], ["Si", 0.375, 0.375, 0.1289], ["Si", 0.125, 0.625, 0.1289], ["Si", 0.375, 0.875, 0.1289], ["Si", 0.625, 0.125, 0.1289], ["Si", 0.875, 0.375, 0.1289], ["Si", 0.625, 0.625, 0.1289], ["Si", 0.875, 0.875, 0.1289], ["Si", 1.0, 0.0, 0.087], ["Si", 0.2523, 0.2445, 0.0868], ["Si", 0.9997, 0.5001, 0.0847], ["Si", 0.2536, 0.7473, 0.0846], ["Si", 0.5033, 0.996, 0.0849], ["Si", 0.7495, 0.2512, 0.085], ["Si", 0.503, 0.4976, 0.0874], ["Si", 0.7563, 0.746, 0.0865], ["Si", 0.1277, 0.3692, 0.0447], ["Si", 0.3719, 0.1161, 0.0424], ["Si", 0.1203, 0.8715, 0.0445], ["Si", 0.3836, 0.6193, 0.0424], ["Si", 0.6314, 0.3845, 0.0431], ["Si", 0.8794, 0.1263, 0.0433], ["Si", 0.6393, 0.8735, 0.0428], ["Si", 0.873, 0.6224, 0.0406], ["Si", 0.0296, 0.2226, 0.0011], ["Si", 0.2239, 0.002, 0.9987], ["Si", 0.9763, 0.7772, 0.9997], ["Si", 0.2693, 0.4743, 0.003], ["Si", 0.4769, 0.275, 0.0061], ["Si", 0.7785, 0.9912, 0.9977], ["Si", 0.5479, 0.7112, 0.0044], ["Si", 0.7609, 0.502, 0.9863], ["O", 0.13, 0.6306, 0.4513], ["O", 0.0645, 0.4637, 0.7063], ["O", 0.2646, 0.2835, 0.4819], ["Zr", 0.5447, 0.1438, 0.5711], ["O", 0.8293, 0.1874, 0.7494], ["O", 0.7855, 0.82, 0.4607], ["O", 0.2767, 0.7873, 0.4825], ["O", 0.8127, 0.9866, 0.5569], ["Zr", 0.6782, 0.2366, 0.924], ["O", 0.5413, 0.6553, 0.6111], ["O", 0.8217, 0.2444, 0.8794], ["O", 0.5081, 0.8063, 0.8052], ["La", 0.4831, 0.9956, 0.9461], ["O", 0.3049, 0.211, 0.8572], ["Zr", 0.1846, 0.0585, 0.8448], ["O", 0.9852, 0.9732, 0.4782], ["O", 0.6137, 0.6584, 0.703], ["O", 0.6163, 0.3085, 0.7953], ["O", 0.3581, 0.1076, 0.5535], ["O", 0.3052, 0.1465, 0.6861], ["O", 0.894, 0.4324, 0.7832], ["O", 0.6229, 0.5781, 0.7888], ["O", 0.2548, 0.8668, 0.5688], ["O", 0.5985, 0.3488, 0.8819], ["O", 0.5252, 0.2067, 0.9633], ["Zr", 0.9198, 0.3461, 0.7316], ["O", 0.0176, 0.0504, 0.6262], ["Zr", 0.6218, 0.7056, 0.9127], ["O", 0.7257, 0.0572, 0.9547], ["O", 0.555, 0.3804, 0.6557], ["O", 0.895, 0.2635, 0.6566], ["Zr", 0.4556, 0.615, 0.8267], ["O", 0.8005, 0.7259, 0.9023], ["O", 0.6496, 0.6136, 0.976], ["O", 0.6303, 0.6308, 0.4455], ["O", 0.0568, 0.1971, 0.724], ["O", 0.0851, 0.2206, 0.8313], ["Zr", 0.7364, 0.3504, 0.642], ["Zr", 0.392, 0.2867, 0.6552], ["O", 0.3848, 0.4375, 0.8395], ["La", 0.701, 0.7829, 0.7704], ["O", 0.768, 0.4874, 0.5408], ["O", 0.4843, 0.8803, 0.7112], ["La", 0.5449, 0.5418, 0.5339], ["O", 0.7392, 0.7294, 0.5374], ["O", 0.1437, 0.7007, 0.7487], ["O", 0.0484, 0.0601, 0.891], ["Zr", 0.8695, 0.1157, 0.5967], ["O", 0.8842, 0.5265, 0.9557], ["La", 0.8819, 0.8851, 0.8735], ["O", 0.1303, 0.1158, 0.9886], ["O", 0.9397, 0.8001, 0.7051], ["Zr", 0.5943, 0.0159, 0.6784], ["O", 0.9831, 0.7504, 0.5407], ["La", 0.0537, 0.4103, 0.6241], ["O", 0.7823, 0.7431, 0.6162], ["O", 0.3862, 0.5861, 0.7634], ["Zr", 0.6663, 0.1282, 0.7675], ["Zr", 0.2258, 0.5092, 0.7412], ["O", 0.2625, 0.2913, 0.6085], ["O", 0.2756, 0.939, 0.9553], ["Zr", 0.0772, 0.6976, 0.812], ["O", 0.309, 0.4923, 0.5492], ["Zr", 0.3893, 0.9094, 0.5242], ["O", 0.3728, 0.3729, 0.9889], ["Zr", 0.535, 0.9632, 0.8418], ["O", 0.2269, 0.0321, 0.7805], ["La", 0.5546, 0.4511, 0.7331], ["O", 0.6084, 0.8826, 0.8937], ["O", 0.1264, 0.1312, 0.443], ["Zr", 0.9949, 0.2362, 0.8933], ["Zr", 0.2237, 0.1764, 0.7411], ["O", 0.4476, 0.9758, 0.4693], ["La", 0.8221, 0.6432, 0.6766], ["O", 0.3045, 0.6892, 0.6846], ["O", 0.1392, 0.5187, 0.8019], ["O", 0.1066, 0.8763, 0.8416], ["O", 0.8986, 0.747, 0.8126], ["O", 0.5688, 0.1707, 0.715], ["Zr", 0.8943, 0.3726, 0.5196], ["O", 0.7073, 0.9744, 0.8145], ["O", 0.4799, 0.7537, 0.5387], ["Zr", 0.4813, 0.7287, 0.6658], ["O", 0.7124, 0.9712, 0.7286], ["O", 0.3386, 0.4074, 0.6996], ["Zr", 0.6239, 0.8076, 0.581], ["O", 0.9817, 0.2697, 0.9554], ["O", 0.6271, 0.1228, 0.4469], ["O", 0.7086, 0.2299, 0.5917], ["O", 0.5404, 0.884, 0.6342], ["O", 0.493, 0.1036, 0.8019], ["Zr", 0.2021, 0.371, 0.8363], ["La", 0.2266, 0.028, 0.6175], ["Zr", 0.8711, 0.8707, 0.5122], ["O", 0.5603, 0.9706, 0.5518], ["O", 0.2797, 0.7244, 0.823], ["O", 0.5046, 0.782, 0.9617], ["O", 0.9814, 0.4571, 0.4731], ["La", 0.926, 0.0253, 0.6971], ["O", 0.1662, 0.915, 0.6802], ["La", 0.3284, 0.8338, 0.7561], ["O", 0.4125, 0.699, 0.8882], ["Zr", 0.0462, 0.5616, 0.9299], ["O", 0.7214, 0.3743, 0.9612], ["O", 0.8358, 0.4921, 0.6227], ["Zr", 0.4846, 0.2612, 0.8432], ["Zr", 0.1126, 0.7449, 0.6831], ["O", 0.2539, 0.3329, 0.7725], ["O", 0.014, 0.5047, 0.5596], ["O", 0.1974, 0.522, 0.9611], ["O", 0.9601, 0.2571, 0.5656], ["Zr", 0.8669, 0.6281, 0.5718], ["O", 0.8782, 0.8846, 0.9827], ["O", 0.765, 0.427, 0.7036], ["Zr", 0.258, 0.7868, 0.883], ["O", 0.4957, 0.3155, 0.55], ["O", 0.1031, 0.6631, 0.8782], ["La", 0.749, 0.4506, 0.8352], ["O", 0.4916, 0.1323, 0.6309], ["O", 0.0451, 0.7327, 0.9567], ["La", 0.1833, 0.6668, 0.5385], ["O", 0.5493, 0.1183, 0.8841], ["O", 0.3403, 0.9527, 0.8676], ["O", 0.4712, 0.4742, 0.4731], ["O", 0.7905, 0.2718, 0.4797], ["O", 0.0384, 0.6444, 0.6362], ["O", 0.7587, 0.0433, 0.6485], ["O", 0.0809, 0.4075, 0.8862], ["Zr", 0.3165, 0.3119, 0.5412], ["O", 0.6053, 0.5878, 0.8669]]}, "structure_after_r2scan": {"lattice_angstrom": [[10.88, 0.0, 0.0], [0.0, 10.88, 0.0], [0.0, 0.0, 31.662]], "sites_fractional": [["Si", 0.0217, 0.0165, 0.4303], ["Si", 0.2242, 0.2309, 0.4312], ["Si", 0.0243, 0.5225, 0.4288], ["Si", 0.23, 0.7339, 0.4304], ["Si", 0.5177, 0.0257, 0.4273], ["Si", 0.7281, 0.2266, 0.4324], ["Si", 0.5227, 0.5231, 0.4269], ["Si", 0.7209, 0.7335, 0.4231], ["Si", 0.1263, 0.3768, 0.3873], ["Si", 0.3738, 0.1336, 0.3875], ["Si", 0.1258, 0.8755, 0.3872], ["Si", 0.3741, 0.6278, 0.3874], ["Si", 0.6287, 0.3739, 0.3879], ["Si", 0.8732, 0.1225, 0.3895], ["Si", 0.6165, 0.8787, 0.3836], ["Si", 0.8754, 0.6255, 0.387], ["Si", 0.9972, 0.25, 0.3449], ["Si", 0.2529, 0.0011, 0.3443], ["Si", 0.9999, 0.7511, 0.3438], ["Si", 0.2517, 0.4998, 0.3438], ["Si", 0.5005, 0.2538, 0.3438], ["Si", 0.7516, 0.0002, 0.3436], ["Si", 0.4949, 0.7508, 0.3424], ["Si", 0.7528, 0.4976, 0.3439], ["Si", 0.125, 0.125, 0.3007], ["Si", 0.375, 0.375, 0.3007], ["Si", 0.125, 0.625, 0.3007], ["Si", 0.375, 0.875, 0.3007], ["Si", 0.625, 0.125, 0.3007], ["Si", 0.875, 0.375, 0.3007], ["Si", 0.625, 0.625, 0.3007], ["Si", 0.875, 0.875, 0.3007], ["Si", 0.0, 0.0, 0.2577], ["Si", 0.25, 0.25, 0.2577], ["Si", 0.0, 0.5, 0.2577], ["Si", 0.25, 0.75, 0.2577], ["Si", 0.5, 0.0, 0.2577], ["Si", 0.75, 0.25, 0.2577], ["Si", 0.5, 0.5, 0.2577], ["Si", 0.75, 0.75, 0.2577], ["Si", 0.125, 0.375, 0.2148], ["Si", 0.375, 0.125, 0.2148], ["Si", 0.125, 0.875, 0.2148], ["Si", 0.375, 0.625, 0.2148], ["Si", 0.625, 0.375, 0.2148], ["Si", 0.875, 0.125, 0.2148], ["Si", 0.625, 0.875, 0.2148], ["Si", 0.875, 0.625, 0.2148], ["Si", 0.0, 0.25, 0.1718], ["Si", 0.25, 0.0, 0.1718], ["Si", 0.0, 0.75, 0.1718], ["Si", 0.25, 0.5, 0.1718], ["Si", 0.5, 0.25, 0.1718], ["Si", 0.75, 0.0, 0.1718], ["Si", 0.5, 0.75, 0.1718], ["Si", 0.75, 0.5, 0.1718], ["Si", 0.125, 0.125, 0.1289], ["Si", 0.375, 0.375, 0.1289], ["Si", 0.125, 0.625, 0.1289], ["Si", 0.375, 0.875, 0.1289], ["Si", 0.625, 0.125, 0.1289], ["Si", 0.875, 0.375, 0.1289], ["Si", 0.625, 0.625, 0.1289], ["Si", 0.875, 0.875, 0.1289], ["Si", 0.0004, 0.9986, 0.0867], ["Si", 0.2481, 0.2488, 0.0868], ["Si", 0.9966, 0.5043, 0.0843], ["Si", 0.2515, 0.749, 0.0845], ["Si", 0.5015, 0.9981, 0.0847], ["Si", 0.7478, 0.2514, 0.0852], ["Si", 0.5039, 0.4967, 0.0868], ["Si", 0.7542, 0.7491, 0.0861], ["Si", 0.1224, 0.3728, 0.0437], ["Si", 0.3702, 0.1216, 0.0434], ["Si", 0.121, 0.8733, 0.0424], ["Si", 0.3799, 0.6191, 0.043], ["Si", 0.6305, 0.381, 0.0414], ["Si", 0.8776, 0.126, 0.0439], ["Si", 0.6344, 0.8755, 0.0413], ["Si", 0.8684, 0.6256, 0.0394], ["Si", 0.0248, 0.223, 0.0011], ["Si", 0.2256, 0.0121, 0.9998], ["Si", 0.9721, 0.7797, 0.9987], ["Si", 0.2665, 0.4768, 0.0025], ["Si", 0.4715, 0.2772, 0.0052], ["Si", 0.7758, 0.9945, 0.9973], ["Si", 0.5391, 0.7119, 0.004], ["Si", 0.752, 0.5002, 0.9887], ["O", 0.126, 0.6278, 0.4468], ["O", 0.0375, 0.4593, 0.7033], ["O", 0.2592, 0.2775, 0.4786], ["Zr", 0.5303, 0.1295, 0.5673], ["O", 0.8043, 0.1677, 0.7422], ["O", 0.7773, 0.8158, 0.4603], ["O", 0.2702, 0.7831, 0.4775], ["O", 0.8032, 0.0054, 0.5492], ["Zr", 0.668, 0.2415, 0.9233], ["O", 0.5078, 0.6364, 0.6096], ["O", 0.8125, 0.2464, 0.8786], ["O", 0.4935, 0.7931, 0.8043], ["La", 0.4872, 0.9906, 0.9487], ["O", 0.2873, 0.2012, 0.8549], ["Zr", 0.1677, 0.0526, 0.8403], ["O", 0.9827, 0.9608, 0.476], ["O", 0.5832, 0.6366, 0.6993], ["O", 0.5991, 0.2908, 0.7921], ["O", 0.3441, 0.0939, 0.5493], ["O", 0.2812, 0.1199, 0.6781], ["O", 0.8783, 0.4058, 0.7813], ["O", 0.6086, 0.5636, 0.7854], ["O", 0.2408, 0.8496, 0.5629], ["O", 0.5839, 0.3385, 0.8782], ["O", 0.5178, 0.2075, 0.9621], ["Zr", 0.9004, 0.3282, 0.7281], ["O", 0.9948, 0.0369, 0.6234], ["Zr", 0.6033, 0.6914, 0.912], ["O", 0.7215, 0.063, 0.9549], ["O", 0.5284, 0.3657, 0.6552], ["O", 0.8722, 0.253, 0.6526], ["Zr", 0.444, 0.6013, 0.8234], ["O", 0.7848, 0.6964, 0.9049], ["O", 0.6398, 0.6143, 0.9775], ["O", 0.6257, 0.6283, 0.4421], ["O", 0.0379, 0.187, 0.7176], ["O", 0.0667, 0.2148, 0.8319], ["Zr", 0.7106, 0.3401, 0.6402], ["Zr", 0.3695, 0.2656, 0.6507], ["O", 0.3711, 0.4247, 0.8368], ["La", 0.6907, 0.7721, 0.7723], ["O", 0.7561, 0.4952, 0.5381], ["O", 0.4461, 0.8583, 0.7087], ["La", 0.525, 0.5231, 0.5338], ["O", 0.731, 0.7396, 0.5398], ["O", 0.1296, 0.6961, 0.7472], ["O", 0.0379, 0.0473, 0.8891], ["Zr", 0.8525, 0.1169, 0.5943], ["O", 0.888, 0.5138, 0.9611], ["La", 0.9115, 0.8432, 0.8914], ["O", 0.1296, 0.1221, 0.9873], ["O", 0.9201, 0.7864, 0.7043], ["Zr", 0.5673, 0.996, 0.6749], ["O", 0.9717, 0.7496, 0.5419], ["La", 0.0312, 0.3993, 0.6223], ["O", 0.7505, 0.7305, 0.6185], ["O", 0.3698, 0.5602, 0.7608], ["Zr", 0.6413, 0.1106, 0.7641], ["Zr", 0.2065, 0.4996, 0.7384], ["O", 0.2378, 0.2808, 0.6051], ["O", 0.2815, 0.9529, 0.9567], ["Zr", 0.0572, 0.6881, 0.8085], ["O", 0.2892, 0.4795, 0.5447], ["Zr", 0.378, 0.8954, 0.5201], ["O", 0.3699, 0.3767, 0.9869], ["Zr", 0.523, 0.9522, 0.8422], ["O", 0.2086, 0.039, 0.775], ["La", 0.534, 0.4309, 0.732], ["O", 0.6, 0.8686, 0.8932], ["O", 0.123, 0.1234, 0.4407], ["Zr", 0.9834, 0.2266, 0.8933], ["Zr", 0.2082, 0.1801, 0.7327], ["O", 0.4482, 0.9699, 0.4679], ["La", 0.7955, 0.6278, 0.6774], ["O", 0.2706, 0.6332, 0.6819], ["O", 0.1189, 0.5123, 0.8001], ["O", 0.0985, 0.8675, 0.8339], ["O", 0.8787, 0.7202, 0.8116], ["O", 0.5365, 0.1478, 0.7127], ["Zr", 0.8826, 0.3791, 0.5183], ["O", 0.6821, 0.9662, 0.8084], ["O", 0.466, 0.736, 0.5345], ["Zr", 0.4456, 0.7042, 0.6656], ["O", 0.6857, 0.9488, 0.7237], ["O", 0.3017, 0.3591, 0.7005], ["Zr", 0.5946, 0.787, 0.5814], ["O", 0.9693, 0.2623, 0.9552], ["O", 0.6232, 0.1228, 0.4451], ["O", 0.688, 0.2265, 0.5886], ["O", 0.5051, 0.8634, 0.6333], ["O", 0.4722, 0.089, 0.8008], ["Zr", 0.186, 0.3642, 0.8345], ["La", 0.2042, 0.003, 0.6125], ["Zr", 0.8597, 0.8699, 0.5117], ["O", 0.5439, 0.9524, 0.5525], ["O", 0.2672, 0.7032, 0.8205], ["O", 0.4884, 0.773, 0.9603], ["O", 0.9799, 0.4609, 0.4729], ["La", 0.8969, 0.0105, 0.6929], ["O", 0.1597, 0.8794, 0.6716], ["La", 0.3062, 0.8421, 0.7592], ["O", 0.4017, 0.6865, 0.8857], ["Zr", 0.0379, 0.5508, 0.9302], ["O", 0.7052, 0.3909, 0.9538], ["O", 0.806, 0.4819, 0.6204], ["Zr", 0.4678, 0.2465, 0.8416], ["Zr", 0.0888, 0.7211, 0.6809], ["O", 0.2223, 0.3261, 0.7719], ["O", 0.9982, 0.5027, 0.5587], ["O", 0.1939, 0.5293, 0.9608], ["O", 0.9444, 0.2591, 0.5645], ["Zr", 0.8543, 0.6308, 0.5738], ["O", 0.8755, 0.8894, 0.9796], ["O", 0.7432, 0.4121, 0.7022], ["Zr", 0.2495, 0.7748, 0.8777], ["O", 0.475, 0.3036, 0.5489], ["O", 0.0789, 0.6677, 0.8775], ["La", 0.7359, 0.4376, 0.8331], ["O", 0.4759, 0.1177, 0.6268], ["O", 0.0261, 0.7368, 0.9521], ["La", 0.1653, 0.6536, 0.5309], ["O", 0.5353, 0.107, 0.8829], ["O", 0.3243, 0.94, 0.8606], ["O", 0.4666, 0.4692, 0.4701], ["O", 0.7832, 0.279, 0.4768], ["O", 0.9991, 0.6347, 0.633], ["O", 0.7309, 0.0322, 0.6442], ["O", 0.0672, 0.4033, 0.8862], ["Zr", 0.2964, 0.2976, 0.5392], ["O", 0.594, 0.5798, 0.8633]]}, "definitions": "The barrier for holes is the channel's valence edge less the insulator's, and that for electrons is the insulator's conduction edge less the channel's. By our own rule, the glass's valence edge passes over one filled level for every 20 anions, which in oxides usually puts it 0.2 to 0.7 eV under the highest, and with nitrogen can put it further. Its conduction edge passes over up to as many empty levels that are spread over fewer than ten atoms.", "run_times": ["r²SCAN and HSE06 on the channel's crystal in our DFT code (8 atoms): 26 s on 16 vCPUs (Intel Xeon).", "melt, quench and vibrations of the glass with PET-MAD, 6 runs (97 atoms): 1,274 to 2,112 s each on 4 vCPUs (AMD EPYC, Intel Xeon).", "r²SCAN relaxation of the glass in our DFT code, 6 runs (97 atoms): 145 to 419 s each on 16 vCPUs (AMD EPYC).", "levels of the glass in our DFT code, once with HSE06 and twice with dielectric-dependent PBE0, 6 runs (97 atoms): 240 to 477 s each on 16 vCPUs (AMD EPYC, Intel Xeon).", "melt and quench of the insulator on the channel with PET-MAD, 10 runs (218 atoms): 539 to 1,096 s each on 16 vCPUs (AMD EPYC, Intel Xeon).", "r²SCAN relaxation of the stack in our DFT code, 10 runs (218 atoms): 180 to 417 s each on 16 vCPUs (AMD EPYC, Intel Xeon)."]}